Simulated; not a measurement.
{"formula": "Ca3AsP", "space_group": "P2_1/c", "property": "effective masses", "method": {"name": "r²SCAN+rVV10 without spin–orbit coupling or phonons, as the bare bands' conductivity masses, averaged over each edge's carriers at 300 K", "program": "The DFT code and BoltzTraP2 26.3.1", "known_error": "In our tests against HSE06 with spin–orbit coupling, r²SCAN's mean masses were 8% off for the electrons of 12 semiconductors and 13% off for the holes of nine, which were mostly too light."}, "notes": ["A carrier's mass is the harmonic mean over directions.", "The distance to the next band is the least at one k-point, among the states within 0.1 eV of the edge.", "A density-of-states mass gives the effective density of states at 300 K, and can lie under the conductivity mass where a band isn't parabolic.", "The remaining notes are on the crystal's structure and ground state.", "The gap in r²SCAN+rVV10 is typically 20 to 30% too narrow, by our tests."], "structure": {"cell": {"a": 8.356, "b": 7.879, "c": 8.093, "beta": 98.26}, "sites": [["Ca", "4e", 0.0609, 0.0098, 0.222], ["Ca", "4e", 0.2769, 0.1103, 0.5876], ["Ca", "4e", 0.3758, 0.6962, 0.4969], ["As", "4e", 0.4169, 0.0746, 0.262], ["P", "4e", 0.056, 0.7187, 0.0111]], "relaxed_in": "r²SCAN+rVV10", "starting_structure": "a calculated one from the Alexandria database"}, "values": {"electron_mass_mₑ": 0.7, "electron_masses_by_direction_mₑ": {"at 13° from the normal to the bc plane": 0.54, "at 13° from c": 0.57, "along b": 1.6}, "electron_density_of_states_mass_mₑ": 0.6, "effective_density_of_conduction_states_at_300_K_per_cm3": 1.2e+19, "conduction_bottom_at": "Γ", "distance_to_the_next_conduction_band_eV": 0.14, "hole_mass_mₑ": 1.0, "hole_masses_by_direction_mₑ": {"along b": 0.43, "at 3° from the normal to the bc plane": 2.6, "at 3° from c": 3.8}, "hole_density_of_states_mass_mₑ": 1.9, "effective_density_of_valence_states_at_300_K_per_cm3": 6.4e+19, "valence_top_at": "Γ", "distance_to_the_next_valence_band_eV": 0.08}, "ground_state": {"method": "r²SCAN+rVV10", "program": "dft", "energy_above_hull_meV_per_atom": 36, "magnetic_order": "none"}, "run_times": {"this_property": ["r²SCAN+rVV10 single point with band energies, 6 runs (20 atoms, 3×3×3 k-mesh): from 10 s (bands at 33 k-points) to 40 s (bands at 225 k-points) on 16 vCPUs (AMD EPYC), summing to 3.1 min.", "r²SCAN+rVV10 single point with band energies (20 atoms, 3×3×3 k-mesh, bands at 1 k-point): 17 s on 4 vCPUs (AMD EPYC).", "BoltzTraP2, band interpolation and Boltzmann transport (20 atoms, 8 bands, 742 irreducible k-points): 13 s on 4 vCPUs (AMD EPYC).", "Together these used 52 vCPU-minutes."]}}